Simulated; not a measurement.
{"formula": "Fe2Co3Ge", "space_group": "P-3m1", "property": "plasma frequency and Fermi velocity", "method": {"name": "r²SCAN", "program": "The DFT code and BoltzTraP2 26.3.1", "known_error": "In our tests on 28 metals, its plasma frequencies missed the measured ones by 13% in the median and were mostly too high, most of all in the magnets Fe and FeSn, at 1.7 and 2.6 times the measured."}, "notes": ["BoltzTraP2 interpolated the bands from 449 irreducible k-points. The sums over the Fermi surface are at 300 K, without spin–orbit coupling. The plasma frequency is Drude's, unscreened. All electrons are taken to have one mean free path λ, which isn't calculated. Correlations that make electrons heavier are left out.", "These are the figures of the magnetic order that is given, and can change much with that order.", "The remaining notes are on the crystal's structure and ground state.", "r²SCAN puts the magnetic metals Cr, Fe and Co too low in energy beside many of their compounds, so one that has been made can seem unstable, most of all where that element is among its competing phases.", "r²SCAN can give a metal moments that are too large, or that the real one lacks, and can choose the wrong order."], "values": {"plasma_frequency_eV": 5.26, "rms_fermi_velocity_1e5_m_per_s": 7.71, "resistivity_times_mean_free_path_1e-16_ohm_m2": 15.3, "lowest_plasma_frequency_eV": 4.79, "highest_plasma_frequency_eV": 5.48, "resistivity_times_mean_free_path_along_best_axis_1e-16_ohm_m2": 13.7, "resistivity_times_mean_free_path_along_worst_axis_1e-16_ohm_m2": 20.0, "spin_polarisation_of_current_percent": 95}, "structure": {"cell": {"a": 4.025, "c": 9.889}, "sites": [["Fe", "1a", 0, 0, 0], ["Fe", "1b", 0, 0, 0.5], ["Fe", "2d", "1/3", "2/3", 0.1661], ["Co", "2c", 0, 0, 0.2479], ["Co", "2d", "1/3", "2/3", 0.4168], ["Co", "2d", "1/3", "2/3", 0.9195], ["Ge", "2d", "1/3", "2/3", 0.667]], "relaxed_in": "r²SCAN", "starting_structure": "a calculated one from the Alexandria database"}, "ground_state": {"method": "r²SCAN", "program": "dft", "energy_above_hull_meV_per_atom": 2, "magnetic_order": "ferromagnetic"}, "notes_on_the_results": {"notes": ["The plasma frequency is 5.48 eV in the ab plane and 4.79 along c, with a root mean square of 5.26.", "The resistivity times λ is 13.7 × 10⁻¹⁶ Ω m² in the ab plane and 20.0 along c, with a harmonic mean of 15.3.", "The mean plasma frequency is 5.20 eV for the majority spin and 0.83 eV for the minority spin, which add in squares. In these sums the two spins have 0.14 and 0.06 states per eV and atom, with root-mean-square velocities of 9.18 and 2.19 × 10⁵ m/s. With one relaxation time, the current's spin polarisation is 95%, in favour of the majority spin."]}, "run_times": {"this_property": ["r²SCAN single point with band energies, 4 runs (12 atoms, 576 k-points, spin-polarised): from 34 s (bands at 69 k-points) to 4.0 min (bands at 225 k-points) on 4 vCPUs, summing to 7.7 min.", "r²SCAN single point with band energies, 2 runs (12 atoms, 576 k-points, spin-polarised): 19 s (bands at 183 k-points) and 32 s (bands at 320 k-points) on 16 vCPUs (AMD EPYC).", "BoltzTraP2, band interpolation and Boltzmann transport, 3 runs (12 atoms, 12 bands): from 21 s (69 irreducible k-points) to 26 s (449 irreducible k-points) on 4 vCPUs (AMD EPYC), summing to 72 s.", "Together these used 49 vCPU-minutes."]}}